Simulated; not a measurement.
{"formula": "YTl3", "space_group": "Pm-3m", "property": "dilute substitutional solute", "of": {"solute": "Mn"}, "method": {"name": "r²SCAN supercell, relaxed in a fixed cell and corrected for its strain", "program": "dft", "known_error": "In pure non-magnetic metals, plain r²SCAN missed 22 measured heats of solution by 0.13 eV on average and up to 0.5, 32 changes of volume by 0.6 Å³ and up to 3.8, with transition metals' the worst, and 18 bindings with a vacancy by 0.07 eV and up to 0.2, and all three heats at saturation were 0.3 to 0.7 eV too high; no compound was checked."}, "notes": ["One atom of Mn took the place of one of Tl or Y in a supercell of 48 atoms that repeats every 11.6 Å, and the atoms were relaxed in the fixed cell. Each of two unlike sites was calculated.", "The values leave out spin–orbit coupling."], "caution": "The crystal's structure or ground state is in some doubt; see the notes after the results.", "values": {"replaces": "Tl", "heat_of_solution_from_its_element_eV": 0.56, "chemical_potential_of_the_replaced_atom_for_that_heat_from_its_element_eV": -0.07, "heat_of_solution_at_saturation_eV": 0.56, "change_of_volume_Å3_per_solute_atom": -9.5, "solute_moment_μB": 4.5}, "structure": {"cell": {"a": 4.732}, "sites": [["Y", "1a", 0, 0, 0], ["Tl", "3c", 0, 0.5, 0.5]], "relaxed_in": "r²SCAN", "starting_structure": "a measured one from the Crystallography Open Database"}, "ground_state": {"method": "r²SCAN", "program": "dft", "energy_above_hull_meV_per_atom": 0, "magnetic_order": "none"}, "notes_on_the_results": {"notes": ["Its heat of solution on Tl is 0.56 eV, counted from antiferromagnetic δ-Mn (space group Im-3m, lower in r²SCAN than its usual form). That is for the growth of the host that favours the solute most, with a chemical potential, counted from the element at 0 K, of −0.07 eV for Tl, in equilibrium with solid Y₃Tl₅ from the Materials Project. The heat would be 1.42 eV on Y, in the growth that favours each. So those differences needn't be site preferences. The Mn prefers the site of Tl to that of Y by 1.07 eV where the host is grown poorest in Tl, and the site of Tl to that of Y by 0.79 eV where it is poorest in Y. None of the compounds of Mn that were calculated would form first in that growth, so the heat at saturation is the same. The higher the heat at saturation, the less dissolves.", "With the Mn on Tl, relaxing moves the nearest atoms: 4 Y by 0.06 Å outwards; 8 Tl by 0.13 Å inwards. The Mn stays on the site, and as nearest neighbours has 8 Tl at 3.21 Å and 4 Y at 3.41 Å. By the cell's stress and the host's bulk modulus, each atom of Mn would shrink the crystal by 9.5 Å³, or 36% of a mean atom's volume. The Mn has a moment of 4.52 μB. A real solute's may fluctuate or be screened, which this calculation can't show, and its size and heat depend on it. The cell has a net moment of 4.42 μB, along the solute's.", "On Y the Mn would change the volume by −2.9 Å³, has a moment of 4.55 μB, and has 12 Tl at 3.28 Å.", "No site between the atoms was calculated. Each cell was relaxed again after the Mn had been pushed 0.3 Å off its place, so that no symmetry could hold it. That gained no more than 0.02 eV. A lower form may still have been missed. Zero-point motion and the entropy of vibrations are left out.", "The remaining notes are on the crystal's structure and ground state.", "Learned potentials relaxed some other structures of this formula and put them higher, and DFT didn't calculate them, so one may still be lower.", "Spin–orbit coupling takes the ground state's density of states at the Fermi level from 0.49 to 0.60 per eV per atom."]}, "run_times": {"this_property": ["Choice of a supercell: 2 s on 16 vCPUs (AMD EPYC).", "r²SCAN single point, 3 runs (4 atoms, 1,500 k-points): 27 to 29 s each on 4 vCPUs (Intel Xeon), summing to 84 s.", "r²SCAN single point, 4 runs (48 atoms, spin-polarised): from 57 s (18 k-points) to 8.9 min (5×5×5 k-mesh) on 16 vCPUs (Intel Xeon), summing to 17 min.", "r²SCAN relaxation in a fixed cell, 8 runs (48 atoms, 18 k-points): from 23 s (4 steps) to 3.9 min (spin-polarised, 5 steps) on 16 vCPUs, summing to 14 min.", "Together these used 8.3 vCPU-hours.", "Its runs, timed or not, include those on the perfect crystal, but not any shared ones behind its elements' energies and its competing phases."]}}